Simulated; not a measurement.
{"formula": "BaTiF6", "space_group": "R-3m", "property": "dielectric response", "method": {"name": "r²SCAN perturbation theory, at 0 K", "program": "dft", "known_error": "In our tests against measurements, in r²SCAN, electronic permittivities under 5, in transition metals' compounds, were typically 10% off (4 crystals)."}, "notes": ["The indices and the reflectance, at normal incidence, hold well below the gap and above the vibrations, and the polarisability is by Clausius and Mossotti's relation. A single permittivity is a mean over directions, and the single index and the reflectance follow from the mean electronic permittivity. The principal indices are listed lowest first, and the birefringence is their spread.", "Tensors have x along a and y in the plane of a and b, and a Born tensor is that of the atom at its site's listed position, with a row for each direction of the field.", "The listed frequencies are harmonic, at Γ and transverse, with each degenerate set given once, and a negative one is imaginary. Stability away from Γ wasn't calculated.", "The remaining notes are on the crystal's structure and ground state.", "The gap of a halide in r²SCAN is typically 25 to 35% too narrow, by our tests."], "caution": "Some of these results are doubtful; see the notes after them.", "values": {"static_permittivity": null, "electronic_permittivity": 2.53, "ionic_permittivity": null, "refractive_index": 1.59, "principal_refractive_indices": [1.576, 1.576, 1.619], "birefringence": 0.042, "reflectance_below_the_gap": 0.052, "electronic_polarisability_Å3_per_formula_unit": 9.22, "static_permittivity_tensor": null, "electronic_permittivity_tensor": [[2.48, 0, 0], [0, 2.48, 0], [0, 0, 2.62]], "born_charges_e": [{"site": "Ba", "mean": 2.85, "tensor": [[2.85, 0, 0], [0, 2.85, 0], [0, 0, 2.84]]}, {"site": "Ti", "mean": 4.53, "tensor": [[4.32, 0, 0], [0, 4.32, 0], [0, 0, 4.95]]}, {"site": "F", "mean": -1.23, "tensor": [[-1.47, 0.49, -0.5], [0.49, -0.91, 0.29], [-0.51, 0.29, -1.3]]}], "infrared_active_frequencies_cm-1": [103, 108, 182, 257, 314, 542, 548], "permittivity_that_each_adds": null, "other_optical_frequencies_cm-1": [-38, 129, 205, 287, 293, 485, 618], "highest_polar_longitudinal_frequency_cm-1": 686}, "structure": {"cell": {"a": 7.407, "c": 7.223}, "sites": [["Ba", "3a", 0, 0, 0], ["Ti", "3b", 0, 0, 0.5], ["F", "18h", 0.1163, 0.8837, 0.6562]], "relaxed_in": "r²SCAN", "starting_structure": "a calculated one from the Materials Project"}, "ground_state": {"method": "r²SCAN", "program": "dft", "energy_above_hull_meV_per_atom": 0, "magnetic_order": "none"}, "notes_on_the_results": {"notes": ["The static permittivity is too unsure to count as a result. A vibration at Γ is imaginary, at 38i cm⁻¹, so in r²SCAN the crystal would distort, unless zero-point motion or heat holds it. The ions' response holds only at a minimum. Moving the atoms along the vibration at 38i cm⁻¹ would lower the space group to R-3. As calculated, the static permittivity would be 9.69 in the plane of a and b and 12.2 along c, with a mean of 10.5.", "The lowest optical vibration's kinetic energy is 100% F, and the highest one's 100% F.", "The structure's symmetry forbids piezoelectricity."]}, "run_times": {"this_property": ["r²SCAN DFPT Γ-point phonons, permittivity and Born charges with their ground state (8 atoms, 100 k-points): 54 s on 16 vCPUs (AMD EPYC)."]}}